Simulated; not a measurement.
{"formula": "Tl2HfW3O12", "space_group": "R-3m", "property": "band gap", "method": {"name": "HSE06, without phonons or spin–orbit coupling, but for the values that name the coupling", "program": "dft", "known_error": "In our tests on 25 oxides of early transition metals to which it gave 2 to 4 eV, HSE06 missed the measured gap, mostly an edge of absorption, by 0.4 eV on average, and was usually too wide."}, "notes": ["HSE06's band edges were sought on its k-mesh, at points where the ground state's bands lie at or near their edges, and where its own levels pointed to a narrower gap. So a place that symmetry doesn't fix is usually taken from those bands, and is only rough.", "The change that spin–orbit coupling makes to the gap is from HSE06 made self-consistent with it.", "Coordinates of k are in the reciprocal axes of the conventional cell."], "values": {"band_gap_eV": 4.0, "gap_type": "direct", "valence_top_at": "near k = (0.35, 0.35, 0)", "conduction_bottom_at": "near k = (0.35, 0.35, 0)", "least_direct_gap_eV": 4.0, "band_gap_with_spin_orbit_eV": 3.82, "gap_type_with_spin_orbit": "indirect", "least_direct_gap_with_spin_orbit_eV": 3.98}, "structure": {"cell": {"a": 7.309, "c": 18.26}, "sites": [["Tl", "6c", 0, 0, 0.3408], ["Hf", "3a", 0, 0, 0], ["W", "9d", 0.5, 0, 0.5], ["O", "18h", 0.1214, 0.8786, 0.1843], ["O", "18h", 0.1327, 0.8673, 0.9338]], "relaxed_in": "r²SCAN", "starting_structure": "a calculated one from the Alexandria database"}, "ground_state": {"method": "r²SCAN", "program": "dft", "energy_above_hull_meV_per_atom": 22, "band_gap_eV": 3.06, "band_gap_with_spin_orbit_eV": 2.89, "magnetic_order": "none"}, "run_times": {"this_property": ["HSE06 single point with band energies, 2 runs (18 atoms): 25 s (25 k-points, bands at 5 k-points) and 27 s (16 k-points, bands at 3 k-points) on 16 vCPUs (AMD EPYC).", "HSE06+SOC single point with band energies (18 atoms, 16 k-points, bands at 3 k-points): 85 s on 32 vCPUs (AMD EPYC).", "Together these used 59 vCPU-minutes."]}}